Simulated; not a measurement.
{"formula": "C8H8N2O4", "space_group": "P-1", "property": "effective masses", "method": {"name": "r²SCAN+rVV10 without spin–orbit coupling or phonons, as the bare bands' conductivity masses, averaged over each edge's carriers at 300 K", "program": "The DFT code and BoltzTraP2 26.3.1"}, "notes": ["A carrier's mass is the harmonic mean over directions.", "The distance to the next band is the least at one k-point, among the states within 0.1 eV of the edge.", "A density-of-states mass gives the effective density of states at 300 K, and can lie under the conductivity mass where a band isn't parabolic.", "Coordinates of k are in the reciprocal axes of the conventional cell.", "The remaining notes are on the crystal's structure and ground state.", "In a crystal of molecules, the gap in r²SCAN+rVV10 was typically 35 to 45% narrower than by G₀W₀ in our tests."], "caution": "Some of these results are doubtful; see the notes after them.", "values": {"electron_mass_mₑ": 2.8, "electron_masses_by_direction_mₑ": {"at 19° from [101]": 1.7, "at 11° from b": 2.1, "at 20° from [10−1]": 36}, "electron_density_of_states_mass_mₑ": 4.3, "effective_density_of_conduction_states_at_300_K_per_cm3": 2.3e+20, "conduction_bottom_at": "zone-boundary point k = (0.5, 0, −0.5)", "distance_to_the_next_conduction_band_eV": 0.36, "hole_mass_mₑ": 17, "hole_masses_by_direction_mₑ": {"at 8° from b": 9.6, "at 11° from the normal to the bc plane": 22, "at 9° from the normal to the ab plane": 42}, "hole_density_of_states_mass_mₑ": 14, "effective_density_of_valence_states_at_300_K_per_cm3": 1.3e+21, "valence_top_at": "near k = (0.28, −0.09, 0.36)", "distance_to_the_next_valence_band_eV": 0.07}, "structure": {"cell": {"a": 7.024, "b": 7.975, "c": 8.514, "alpha": 102.8, "beta": 97.48, "gamma": 117.54}, "sites": [["C", "2i", 0.212, -0.01, 0.2275], ["C", "2i", 0.212, 0.8618, 0.3122], ["C", "2i", 0.2383, 0.1717, 0.3175], ["C", "2i", 0.2405, 0.9135, 0.4861], ["C", "2i", 0.2547, 0.7862, 0.7239], ["C", "2i", 0.2699, 0.2273, 0.4901], ["C", "2i", 0.2729, 0.0995, 0.5753], ["C", "2i", 0.2725, 0.6204, 0.9151], ["H", "2i", 0.1239, 0.6122, 0.9475], ["H", "2i", 0.1921, 0.9525, 0.094], ["H", "2i", 0.192, 0.7195, 0.2461], ["H", "2i", 0.2293, 0.6516, 0.484], ["H", "2i", 0.2905, 0.3694, 0.5568], ["H", "2i", 0.2954, 0.1401, 0.7088], ["H", "2i", 0.2764, 0.4857, 0.9145], ["H", "2i", 0.4219, 0.7527, 1.0015], ["O", "2i", 0.2258, 0.2601, 0.0793], ["O", "2i", 0.2292, 0.4535, 0.3034], ["O", "2i", 0.2609, 0.9166, 0.8333], ["O", "2i", 0.262, 0.6274, 0.7465], ["N", "2i", 0.2312, 0.3022, 0.2279], ["N", "2i", 0.2372, 0.7741, 0.5592]], "relaxed_in": "r²SCAN+rVV10", "starting_structure": "a measured one from the Crystallography Open Database"}, "ground_state": {"method": "r²SCAN+rVV10", "program": "dft", "energy_above_hull_meV_per_atom": 344, "magnetic_order": "none"}, "notes_on_the_results": {"notes": ["The remaining notes are on the crystal's structure and ground state.", "Its volume ends 8% smaller than in the measured structure from which it began. The calculation leaves out thermal and zero-point expansion."], "on_the_method": {"known_error": "We have no test on crystals of molecules or on bands as narrow as its holes', whose masses depend strongly on the functional, and whose real carriers often hop as small polarons."}}, "run_times": {"this_property": ["r²SCAN+rVV10 single point with band energies, 5 runs (44 atoms, 36 k-points): from 5 s (bands at 1 k-point) to 38 s (bands at 320 k-points) on 16 vCPUs, summing to 2.1 min.", "BoltzTraP2, band interpolation and Boltzmann transport (44 atoms, 4 bands, 337 irreducible k-points): 3 s on 4 vCPUs (AMD EPYC).", "Together these used 34 vCPU-minutes."]}}